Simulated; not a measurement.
{"formula": "GaP", "space_group": "F-43m", "property": "a dopant's or impurity's charge states, levels and formation energy", "of": {"defect": "O on P's site"}, "series": ["Guests on P's site in GaP (F-43m)", "O on P's site in different crystals"], "results": {"r²SCAN": {"method": {"name": "r²SCAN supercell at one k-point, searched from several starting structures in PBEsol, with more supplied afterwards, corrected for its size, and set against HSE06's band edges, with the energies of the states that are stable or nearly so from a larger supercell of 128 atoms", "program": "VASP 6.6.1 for the supercells and the alignment of the band edges, and our DFT code for the host's permittivities, gap in HSE06 and competing phases, with our own scripts for the search, the relaxations and the size correction", "known_error": "As it's run here, 16 levels of single donors were 0.12 eV from measured ones on average, or 39% of their mean depth. It gave no value for 4 more, which may be the harder ones. The tests of the method as it's run here weren't blind: the calculation, and our rules for which values count, were refined after results on those cases had been seen, though nothing was fitted to them. With earlier builds and no larger supercell, a blind test missed our pass mark on 20 donors, whose depths were 0.15 eV from measured ones on average (75% of the mean depth). Formation energies were checked only for 8 interstitial 3d metals in Si, and were 0.43 eV (16%) from measured ones on average, and mostly too low.", "formation_energies": "They are VASP's, all raised by 0.07 eV, which is our DFT code's difference from it on single points at a charge of +1, each with its own elements. That is because VASP's PAW files here are lighter."}, "values": {"host_band_gap_in_HSE06_eV": 2.26, "stable_charges": [1, 0, -1], "transition_levels": [{"charges": "+1/0", "above_valence_band_eV": 1.29, "below_conduction_band_eV": 0.97}, {"charges": "0/-1", "above_valence_band_eV": 1.44, "below_conduction_band_eV": 0.82}], "formation_energy_with_fermi_level_at_valence_band_top_eV": {"+1": 1.11, "0": 2.4, "-1": 3.84}, "formation_energy_with_fermi_level_in_mid_gap_eV": 2.24, "growth_for_these_energies": {"favours_the_defect": "most", "chemical_potentials_from_elements_at_0_K_eV": {"O": -3.37, "P": -0.88}, "in_equilibrium_with": ["solid GaO from our own calculations"]}, "unpaired_electrons": {"+1": 0, "0": 1, "-1": 0}}, "bader_charges": {"method": "Bader's partition of r²SCAN's density in our DFT code, on VASP's structures and spins, in units of e. They are usually much smaller than formal charges.", "by_the_cell's_charge": {"+1": {"guest": -1.27, "atom_that_it_replaces": -0.92, "nearest_neighbours": [{"element": "Ga", "count": 3, "mean_charge": 1.14, "in_the_perfect_crystal": 0.92}]}, "0": {"guest": -1.28, "atom_that_it_replaces": -0.92, "nearest_neighbours": [{"element": "Ga", "count": 4, "mean_charge": 1.02, "in_the_perfect_crystal": 0.92}]}, "−1": {"guest": -1.31, "atom_that_it_replaces": -0.92, "nearest_neighbours": [{"element": "Ga", "count": 3, "mean_charge": 1.07, "in_the_perfect_crystal": 0.92}]}}}, "second_code": {"method": "Our DFT code repeated the stable states in r²SCAN as single points on VASP's structures and spins, with its own PAW files and its own energies of the elements. It then searched each for a lower electronic state, with the spin free and the atoms held. The structures, the band edges, any change in a larger supercell and any hydrogen-like estimate are taken from the first calculation, so those aren't checked.", "levels_above_valence_band": {"(+1/0)": {"VASP_eV": 1.29, "dft_eV": 1.31, "difference_as_percent_of_the_gap": 1.0}, "(0/−1)": {"VASP_eV": 1.44, "dft_eV": 1.41, "difference_as_percent_of_the_gap": -1.5}}, "formation_energy_from_the_elements_in_mid_gap": {"VASP_eV": -0.32, "dft_eV": -0.25, "difference_as_percent": 21.8}, "search_by_charge": {"+1": "It found no state more than 0.05 eV lower.", "0": "It found no state more than 0.05 eV lower.", "−1": "It found no state more than 0.05 eV lower."}}, "g0w0": {"method": "Our DFT code ran G₀W₀ from r²SCAN, without spin–orbit coupling, on the host's own cell, with a k-mesh of 4×4×4, and on the defect's closed shells, with the supercell's 54 sites and one k-point. A closed shell's quasiparticle gives the level with the atoms held, and our own code corrects that for the cell's size, taking its charge as a point. VASP's energy of the relaxation that follows is added where an electron leaves, and subtracted where one arrives. A level that takes several electrons at once is the mean of its steps. These levels weren't converged in the cell's size or checked against measurements, and a d or f level can depend strongly on the functional from which G₀W₀ starts.", "host's_gap_eV": 2.4, "levels": {"(+1/0)": {"r²SCAN's_level_as_percent_of_HSE06's_gap": 57, "G₀W₀'s_level_above_its_valence_band_eV": 1.48, "as_percent_of_its_gap": 61, "steps": [{"from_charge": 1, "to_charge": 0, "G₀W₀'s_level_with_the_atoms_held_eV": 1.63, "r²SCAN's_relaxation_energy_eV": 0.2, "change_in_a_larger_supercell_eV": 0.05}]}, "(0/−1)": {"r²SCAN's_level_as_percent_of_HSE06's_gap": 64, "G₀W₀'s_level_above_its_valence_band_eV": 1.55, "as_percent_of_its_gap": 65, "steps": [{"from_charge": -1, "to_charge": 0, "G₀W₀'s_level_with_the_atoms_held_eV": 0.65, "r²SCAN's_relaxation_energy_eV": 0.95, "change_in_a_larger_supercell_eV": -0.06}]}}}}, "HSE06": {"method": {"name": "HSE06 supercell at one k-point, with the atoms relaxed from where r²SCAN left them after a search in PBEsol, and from the structures that were supplied afterwards, and corrected for its size, with r²SCAN's changes of energy in a larger supercell of 128 atoms", "program": "Our DFT code, after the semilocal runs in VASP 6.6.1, with our own scripts for the search, the relaxations and the size correction", "known_error": "As it's run here, 19 levels of single donors were 0.10 eV from measured ones on average, or 32% of their mean depth. It gave no value for 1 more, which may be the harder ones. The tests of the method as it's run here weren't blind: the calculation, and our rules for which values count, were refined after results on those cases had been seen, though nothing was fitted to them. With an earlier build of VASP, no larger supercell and the atoms held, a blind test missed our pass mark on 20 donors, whose depths were 0.13 eV from measured ones on average (59% of the mean depth)."}, "values": {"host_band_gap_eV": 2.26, "stable_charges": [1, 0, -1], "transition_levels": [{"charges": "+1/0", "above_valence_band_eV": 1.4, "below_conduction_band_eV": 0.86}, {"charges": "0/-1", "above_valence_band_eV": 1.43, "below_conduction_band_eV": 0.83}], "capture_of_a_carrier": {"charge_before": 0, "captures": "hole", "zero_phonon_line_eV": 1.4, "relaxation_energy_eV": 0.36, "mean_phonon_energy_meV": 20, "huang_rhys_factor": 18.1, "classical_barrier_to_nonradiative_capture_eV": 0.75, "emission_peak_if_radiative_eV": 1.04, "emission_width_at_300_K_eV": 0.33}}}, "DD-RSH-CAM": {"method": {"name": "DD-RSH-CAM supercell at one k-point, with the atoms relaxed from where r²SCAN left them after a search in PBEsol, and from the structures that were supplied afterwards, and corrected for its size, with r²SCAN's changes of energy in a larger supercell of 128 atoms", "program": "Our DFT code, after the semilocal runs in VASP 6.6.1, with our own scripts for the search, the relaxations and the size correction", "known_error": "As it's run here, 20 levels of single donors were 0.15 eV from measured ones on average, or 50% of their mean depth, and mostly too deep. The tests of the method as it's run here weren't blind: the calculation, and our rules for which values count, were refined after results on those cases had been seen, though nothing was fitted to them. With an earlier build of VASP, no larger supercell and the atoms held, a blind test missed our pass mark on 17 donors, whose depths were 0.19 eV from measured ones on average (79% of the mean depth)."}, "values": {"host_band_gap_eV": 2.31, "stable_charges": [1, -1], "further_charges_may_be_stable": true, "transition_levels": [{"charges": "+1/-1", "above_valence_band_eV": 1.42, "below_conduction_band_eV": 0.89}]}}}, "formation_energy_from_the_elements_in_mid_gap": {"about": "The guest comes from its element at 0 K, and any atom that it replaces returns to its own, so no compound limits their chemical potentials. The Fermi level is in the middle of HSE06's gap, and each method has its own lowest charge there. The elements have r²SCAN's structures and magnetic orders in each method, but for weak moments and moves worth under 0.05 eV, and any change that r²SCAN found in a larger supercell is added in each. Unless it's noted otherwise, the r²SCAN and rev-vdW-DF2 values are VASP's, shifted by our DFT code's difference from it on single points in r²SCAN. The HSE06 value comes from the same code and supercells as its levels, with no dispersion forces. The rev-vdW-DF2 value comes from single points in VASP on r²SCAN's structures and spins, at each charge within 0.5 eV of the lowest in r²SCAN. HSE06's and rev-vdW-DF2's formation energies haven't been checked against measurements. The charge in mid-gap is +1 in r²SCAN, +1 in HSE06, 0 in rev-vdW-DF2.", "r²SCAN": {"program": "VASP, shifted towards our DFT code", "charge": 1, "energy_eV": -0.25}, "HSE06": {"program": "our DFT code", "charge": 1, "energy_eV": -0.13, "by_charge_with_fermi_level_at_valence_band_top_eV": {"+1": -1.26, "0": 0.14, "−1": 1.57}}, "rev-vdW-DF2": {"program": "VASP, shifted towards our DFT code", "charge": 0, "energy_eV": -0.63}, "agreement": {"on_the_sign": "they agree", "spread_eV": 0.5, "spread_as_percent_of_the_mean_size": 149}}, "explaining_quantities": {"about": "These are for the first supercell, and the charges that came out stable, except those whose energy is only an estimate. Each functional relaxes from the last one's structure, and stops once it's predicted to gain under 8 meV more (16 in r²SCAN, after its first step), so distances may be a few hundredths of an Å off its own minimum, or still the last one's. One k-point can split bonds that should be equal, by as much as 6% for a soft centre in a narrow gap, and so a splitting of that size doesn't show a real distortion. A guest's move off its site may be false too. Orbitals are Kohn–Sham ones at the supercell's one k-point, which misses the band edges, and count from that functional's own valence-band top with no correction for the cell's charge, so they aren't transition levels. The nearest atoms needn't all be bonded.", "host_band_edges_on_r²SCAN's_structure_with_the_mean_potentials_aligned": {"r²SCAN": {"valence_band_top_eV": 0.0, "conduction_band_bottom_eV": 1.85}, "HSE06": {"valence_band_top_eV": -0.25, "conduction_band_bottom_eV": 2.01}}, "host_static_permittivity_in_r²SCAN_principal_values": [11.4, 11.4, 11.4], "r²SCAN": {"moments_and_shares": "within VASP's atomic spheres", "nearest_atoms_of_the_replaced_atom_Å": {"Ga": [2.36, 2.36, 2.36, 2.36]}, "by_charge": {"+1": {"no_atom_moved_in_this_functional": true, "nearest_atoms_Å": {"Ga": [2.03, 2.04, 2.05, 3.09]}, "guest_off_its_site_Å": 0.35, "largest_move_of_a_host_atom_Å": 0.39, "the_cell's_moment_μB": 0, "highest_filled_orbital": {"eV": -0.19, "percent_on_the_guest": 1}, "lowest_empty_orbital": {"eV": 1.26, "percent_on_the_guest": 10}}, "0": {"nearest_atoms_Å": {"Ga": [2.12, 2.12, 2.19, 2.21]}, "guest_off_its_site_Å": 0.07, "largest_move_of_a_host_atom_Å": 0.21, "the_cell's_moment_μB": 1, "moment_on_the_guest_μB": 0.05, "highest_filled_orbital": {"eV": 0.92, "percent_on_the_guest": 11}, "lowest_empty_orbital": {"eV": 1.2, "percent_on_the_guest": 11}}, "-1": {"nearest_atoms_Å": {"Ga": [1.93, 1.93, 2.1, 2.95]}, "guest_off_its_site_Å": 0.79, "largest_move_of_a_host_atom_Å": 0.79, "the_cell's_moment_μB": 0, "highest_filled_orbital": {"eV": 0.26, "percent_on_the_guest": 16}, "lowest_empty_orbital": {"eV": 2.17, "percent_on_the_guest": 3}}}}, "HSE06": {"moments_and_shares": "Hirshfeld's and Voronoi's, in our DFT code", "nearest_atoms_of_the_replaced_atom_Å": {"Ga": [2.36, 2.36, 2.36, 2.36]}, "by_charge": {"+1": {"nearest_atoms_Å": {"Ga": [2.03, 2.04, 2.05, 3.15]}, "guest_off_its_site_Å": 0.37, "largest_move_of_a_host_atom_Å": 0.43, "the_cell's_moment_μB": 0, "highest_filled_orbital": {"eV": -0.26, "percent_on_the_guest": 1}, "lowest_empty_orbital": {"eV": 1.82, "percent_on_the_guest": 11}}, "0": {"nearest_atoms_Å": {"Ga": [2.11, 2.11, 2.2, 2.21]}, "guest_off_its_site_Å": 0.07, "largest_move_of_a_host_atom_Å": 0.21, "the_cell's_moment_μB": 1, "moment_on_the_guest_μB": 0.08, "highest_filled_orbital": {"eV": 1.04, "percent_on_the_guest": 12}, "lowest_empty_orbital": {"eV": 1.68, "percent_on_the_guest": 12}}, "-1": {"nearest_atoms_Å": {"Ga": [1.92, 1.92, 2.1, 2.95]}, "guest_off_its_site_Å": 0.79, "largest_move_of_a_host_atom_Å": 0.8, "the_cell's_moment_μB": 0, "highest_filled_orbital": {"eV": 0.26, "percent_on_the_guest": 11}, "lowest_empty_orbital": {"eV": 2.62, "percent_on_the_guest": 3}}}}, "DD-RSH-CAM": {"moments_and_shares": "Hirshfeld's and Voronoi's, in our DFT code", "nearest_atoms_of_the_replaced_atom_Å": {"Ga": [2.36, 2.36, 2.36, 2.36]}, "by_charge": {"+1": {"nearest_atoms_Å": {"Ga": [1.99, 1.99, 2.0, 3.24]}, "guest_off_its_site_Å": 0.41, "largest_move_of_a_host_atom_Å": 0.47, "the_cell's_moment_μB": 0, "highest_filled_orbital": {"eV": -0.24, "percent_on_the_guest": 1}, "lowest_empty_orbital": {"eV": 1.89, "percent_on_the_guest": 10}}, "-1": {"nearest_atoms_Å": {"Ga": [1.9, 1.9, 2.07, 2.91]}, "guest_off_its_site_Å": 0.76, "largest_move_of_a_host_atom_Å": 0.78, "the_cell's_moment_μB": 0, "highest_filled_orbital": {"eV": 0.31, "percent_on_the_guest": 10}, "lowest_empty_orbital": {"eV": 2.69, "percent_on_the_guest": 2}}}}}, "structure": {"host": {"relaxed_in": "r²SCAN", "relaxed_by": "our DFT code", "cell": {"a": 5.452}, "sites": [["Ga", "4a", 0, 0, 0], ["P", "4c", 0.25, 0.25, 0.25]], "starting_structure": "a measured one from the Crystallography Open Database"}, "defect_in_r²SCAN": {"supercell_vectors_Å": [[-8.178, 0.0, 8.178], [0.0, 8.178, 8.178], [-8.178, 8.178, 0.0]], "the_16_nearest_atoms_from_the_guest_by_charge_Å": {"+1": [["Ga", -1.36, -1.06, -1.07], ["Ga", 1.08, -1.06, 1.37], ["Ga", 1.07, 1.38, -1.07], ["Ga", -1.78, 1.81, 1.78], ["P", 2.51, -2.5, 0.15], ["P", -0.15, -2.5, -2.51], ["P", 2.52, 0.17, -2.51], ["P", -2.85, -2.47, 0.19], ["P", -0.19, -2.47, 2.86], ["P", -2.86, 0.2, -2.48], ["P", 2.48, 0.2, 2.86], ["P", 2.48, 2.87, 0.19], ["P", -0.19, 2.87, -2.48], ["P", -2.96, 0.2, 2.96], ["P", -2.96, 2.97, 0.16], ["P", -0.17, 2.97, 2.97]], "0": [["Ga", -1.24, -1.19, -1.23], ["Ga", 1.23, -1.19, 1.24], ["Ga", 1.25, 1.3, -1.25], ["Ga", -1.26, 1.31, 1.26], ["P", 2.68, -2.63, -0.01], ["P", 0.0, -2.63, -2.69], ["P", -0.02, -2.63, 2.69], ["P", -2.7, -2.63, 0.01], ["P", 2.68, 0.08, 2.69], ["P", -2.7, 0.07, -2.69], ["P", 2.69, 0.06, -2.69], ["P", -2.7, 0.07, 2.7], ["P", 2.69, 2.76, 0.0], ["P", -0.01, 2.76, -2.69], ["P", -0.01, 2.76, 2.7], ["P", -2.7, 2.76, 0.0]], "-1": [["Ga", 1.01, -0.77, 1.45], ["Ga", -1.45, -0.77, -1.01], ["Ga", 0.54, 1.96, -0.53], ["Ga", -1.37, 2.22, 1.38], ["P", -0.22, -2.09, -2.49], ["P", 2.49, -2.09, 0.23], ["P", 2.33, 0.79, -2.33], ["P", -2.96, -2.05, 0.29], ["P", -0.28, -2.05, 2.97], ["Ga", 1.12, -3.45, -1.12], ["P", 2.37, 0.65, 2.91], ["P", -2.91, 0.64, -2.38], ["Ga", 1.15, -0.63, -3.77], ["Ga", 3.77, -0.63, -1.15], ["P", -2.87, 0.81, 2.87], ["P", -0.27, 3.4, -2.38]]}}}, "notes": {"on all the methods": ["Charges from +1 to −1 were calculated, in a supercell of 54 atoms whose images lie 11.6 Å apart. There, at one mean-value k-point, away from Γ, VASP relaxed 35 defect structures with PBEsol, and then, with r²SCAN, the best at each charge that the defect held. A relaxation stops, often at its first step in the second functional, once it is predicted to gain under 4 meV more in the first or 8 meV in the second (16 after its first step), and that gain is counted. One that runs out of steps may have up to 50 meV left. The size correction (after Kumagai and Oba) uses a static permittivity of 11.4. Of the structures in PBEsol, 20 began from random distortions, at charges of +1, 0 and −1. Where PBEsol left other forms near the best there, the lowest few were relaxed in r²SCAN too. Last, four in PBEsol began from the best structure of a nearby charge. That stage found no clearly lower state that is counted. Since the first supercell's size can decide between close structures, one more of them, at a charge of +1, was relaxed in r²SCAN in a larger one too. No clearly lower state came of that. After all that, one more structure was supplied, since other runs of ours suggested a lower state or a further stable charge. At −1 there was one from a separate search of ours for the same defect, in r²SCAN and HSE06, whose moves of the atoms were copied from a wider supercell. That one was relaxed in r²SCAN in the first supercell and, if it was sound there, in the larger one, which decides. That lowered r²SCAN's own state by 0.18 eV at −1. No such find was supplied at other charges, whose changes in the larger supercell stay as they were.", "Only the nearest neighbours are listed, so longer bonds may be left out.", "Every value leaves out spin–orbit coupling, which in r²SCAN narrows the host's gap by 0.03 eV (1%).", "The host was relaxed with its symmetry kept. On a coarser k-mesh that both codes took, VASP's gap with the supercell's PAW files differs from our DFT code's in HSE06 by +0.000 eV (+0.0%), and in DD-RSH-CAM by +0.011 eV (+0.5%).", "DD-RSH-CAM's share of exact exchange comes from the electronic permittivity in r²SCAN, and wasn't made self-consistent. Fitted to the screening in the random-phase approximation on r²SCAN's bands, its inverse range is 1.25 Å⁻¹.", "The search can still miss a lower structure. In 91 settled defects of a random sample, twelve further random starting structures at each charge that they held lowered the least energy at some Fermi level by over 0.1 eV in 11, in r²SCAN's first supercell. The median of those falls was 0.4 eV (17% of the gap), and the largest 1.9 eV. Counting unstable charges too, 27 of 424 states fell by over 0.1 eV. This record's values include no such further random structures.", "To scale any error here, 0.1 eV is 4.4% of this crystal's gap in HSE06. The tests and other runs of ours that the methods' notes cite mostly used earlier builds of the programs."], "on r²SCAN": ["Aligned by the mean electrostatic potential, HSE06's valence-band top lies 0.25 eV below r²SCAN's, and its conduction-band bottom 0.16 eV above r²SCAN's, whose gap is 1.85 eV with the supercell's settings. Unless it is said below, a deep level stays put while those edges move, so its depth changes by that edge's shift.", "That changed their energies by −0.05 eV at +1, 0.00 eV at 0 and −0.06 eV at −1. The results include those changes, while the structures and the relaxation that follows a capture are the first cell's. Any other charge takes the change of the nearest one that was repeated. Counting from the valence-band top, the first cell alone gave (+1/0) at 1.24 eV; (0/−1) at 1.50 eV.", "At a charge of +1, it has 3 Ga at 2.04 Å, where P had 4 Ga at 2.36 Å (of which 1 Ga is now 3.09 Å away), and lies 0.3 Å off the site. At a charge of 0, with one unpaired electron and 57% of the atoms' spin on four Ga and one O, it has 4 Ga at 2.12 to 2.21 Å, where P had 4 Ga at 2.36 Å. At a charge of −1, it has 3 Ga at 1.93 to 2.10 Å, where P had 4 Ga at 2.36 Å (of which 1 Ga is now 2.95 Å away), and lies 0.8 Å off the site, and one Ga atom has moved 0.8 Å towards the defect's site.", "The atoms then move, by 5.5 amu^½ Å in mass-weighted distance, and give 0.31 eV to phonons, so the emission peaks at 0.98 eV. Of that relaxation, 0.05 eV is the correction for the cell's size, mostly for the ions' polarisation beyond it. The motion and its forces are only those within the cell. By the forces that set off that motion, the phonons' mean energy is 20 meV, and so the Huang–Rhys factor is 15. That makes the band 0.18 eV wide at half its height in the cold, and 0.30 eV at 300 K. The two states' parabolas cross 0.78 eV up, which is the classical barrier to capture without light. Any error in HSE06's gap passes into these energies. Stiff modes rule the phonons' mean energy, so the Huang–Rhys factor is a lower bound. In our tests of an earlier version of this method in GaN, emission peaks were 0.15 to 0.9 eV too low, or 4 to 26% of its gap.", "O₂ is taken as no richer than at 1000 K and 1 bar, and all else is at 0 K.", "The charge 0 is stable by only 0.08 eV, which is within this method's error, so it may not be stable at all.", "The chemical potentials rest on energies at 0 K in r²SCAN, by our DFT code, of the elements, the host and any competing phases, each relaxed within its symmetry and searched for lower magnetic states in small cells. Those phases were picked from lists of known and predicted crystals by earlier calculations and learned potentials' estimates, so one may have been missed. Unmeasured cells that seem to be only the host with a little of the guest weren't counted.", "The formation energy depends only on the difference between the two chemical potentials, and other pairs may give the same.", "The potentials depend on a compound of which our lists have no measured structure. If it isn't really so stable, the defect would usually cost less."], "on HSE06": ["Our DFT code then relaxed the perfect cell and four of the defect's structures in HSE06, on the same lattice. The perfect cell's atoms hardly moved. The valence-band top is the perfect cell's highest level, moved by HSE06's step from its k-point to the true top, and the gap of 2.3 eV is HSE06's by our DFT code.", "At each structure's end our DFT code searched for a lower electronic state, with the net spin free. The atoms were held in that search, so it can miss a state that is lower only once they have moved. For the states that count it found none more than 0.03 eV lower.", "Last, this hybrid relaxed the defect straight from each supplied structure. At −1 that gave the state that counts, whose gain on relaxing is from there.", "That changed their energies by −0.05 eV at +1, 0.00 eV at 0 and −0.06 eV at −1. HSE06 wasn't run in that cell, and its energies at those charges are given the same changes. Any other charge takes the change of the nearest one that was repeated.", "As the Fermi level rises through the gap, the defect's charge goes from +1 to 0, then −1. (+1/0) lies 1.40 eV above the valence-band top and 0.86 eV below the conduction-band bottom. (0/−1) lies 1.43 eV above the valence-band top and 0.83 eV below the conduction-band bottom.", "At a charge of +1, it has 3 Ga at 2.04 Å, where P had 4 Ga at 2.36 Å (of which 1 Ga is now 3.15 Å away), and lies 0.4 Å off the site. At a charge of 0, with one unpaired electron and 50% of the atoms' spin on four Ga and one O, it has 4 Ga at 2.11 to 2.21 Å, where P had 4 Ga at 2.36 Å. At a charge of −1, it has 3 Ga at 1.92 to 2.10 Å, where P had 4 Ga at 2.36 Å (of which 1 Ga is now 2.95 Å away), and lies 0.8 Å off the site, and one Ga atom has moved 0.8 Å towards the defect's site.", "The defect's own relaxation in HSE06 gained 0.01 eV at +1, 0.01 eV at 0 and 0.01 eV at −1.", "At a charge of 0 the defect can capture a hole from the valence-band top, which frees 1.40 eV. The atoms then move, by 5.8 amu^½ Å in mass-weighted distance, and give 0.36 eV to phonons, so the emission peaks at 1.04 eV. Of that relaxation, 0.06 eV is the correction for the cell's size, mostly for the ions' polarisation beyond it. The motion and its forces are only those within the cell. By the forces that set off that motion, the phonons' mean energy is 20 meV, and so the Huang–Rhys factor is 18. That makes the band 0.20 eV wide at half its height in the cold, and 0.33 eV at 300 K. The two states' parabolas cross 0.75 eV up, which is the classical barrier to capture without light. Any error in HSE06's gap passes into these energies. Stiff modes rule the phonons' mean energy, so the Huang–Rhys factor is a lower bound. This hybrid's light, as it's calculated here, wasn't checked against measurement.", "The charge 0 is stable by only 0.02 eV, which is within this method's error, so it may not be stable at all."], "on DD-RSH-CAM": ["Our DFT code then relaxed the perfect cell and four of the defect's structures in DD-RSH-CAM, on the same lattice. The perfect cell's atoms hardly moved. The valence-band top is the perfect cell's highest level, moved by DD-RSH-CAM's step from its k-point to the true top, and the gap of 2.3 eV is DD-RSH-CAM's by our DFT code. DD-RSH-CAM's share of exact exchange falls from 100% at short range to 11% at long range, which is the inverse of the crystal's electronic permittivity, and is half way between at 0.4 Å.", "At each structure's end our DFT code searched for a lower electronic state, with the net spin free. The atoms were held in that search, so it can miss a state that is lower only once they have moved. For the states that count it found none more than 0.03 eV lower.", "Last, this hybrid relaxed the defect straight from each supplied structure. At −1 that gave the state that counts, whose gain on relaxing is from there.", "That changed their energies by −0.05 eV at +1, 0.00 eV at 0 and −0.06 eV at −1. DD-RSH-CAM wasn't run in that cell, and its energies at those charges are given the same changes. Any other charge takes the change of the nearest one that was repeated.", "As the Fermi level rises through the gap, the defect's charge goes from +1 to −1. (+1/−1) lies 1.42 eV above the valence-band top and 0.89 eV below the conduction-band bottom. It takes more than one electron at once, but there the charge 0 lies 0.00 eV higher, so near that a negative U isn't shown.", "That puts (+1/0) 0.97 eV and (0/−1) 0.82 eV below HSE06's conduction-band bottom.", "At a charge of +1, it has 3 Ga at 1.99 Å, where P had 4 Ga at 2.36 Å (of which 1 Ga is now 3.24 Å away), and lies 0.4 Å off the site. At a charge of −1, it has 3 Ga at 1.90 to 2.07 Å, where P had 4 Ga at 2.36 Å (of which 1 Ga is now 2.91 Å away), and lies 0.8 Å off the site, and one Ga atom has moved 0.8 Å towards the defect's site.", "The defect's own relaxation in DD-RSH-CAM gained 0.03 eV at +1, 0.03 eV at 0 and 0.04 eV at −1.", "The following capture's numbers are only for information, and aren't settled, since one of its two states isn't counted as stable. At a charge of −1 the defect can capture a hole from the valence-band top, which frees 1.42 eV. The atoms then move, by 7.6 amu^½ Å in mass-weighted distance, and give 0.87 eV to phonons, so the emission peaks at 0.55 eV. Of that relaxation, 0.03 eV is the correction for the cell's size, mostly for the ions' polarisation beyond it. The motion and its forces are only those within the cell. By the forces that set off that motion, the phonons' mean energy is 22 meV, and so the Huang–Rhys factor is 39. That makes the band 0.33 eV wide at half its height in the cold, and 0.52 eV at 300 K. The two states' parabolas cross 0.09 eV up, which is the classical barrier to capture without light. Any error in DD-RSH-CAM's gap passes into these energies. This capture is at the level (0/−1), 1.42 eV above the valence-band top and 0.89 eV below the conduction-band bottom. That isn't among the levels above, since the state at a charge of 0 misses being stable by 0.00 eV where it comes nearest. In that state, with one unpaired electron and 49% of the atoms' spin on four Ga and one O, it has 4 Ga at 2.09 to 2.19 Å, where P had 4 Ga at 2.36 Å."]}, "run_times": ["HSE06 single point, with a search for lower states, in our DFT code (54 atoms): 18 s on one H100.", "HSE06 relaxation, with a search for lower states, in our DFT code, 2 runs (54 atoms): 11 to 18 s each on one H100.", "HSE06 band edges of the host in our DFT code (2 atoms): 9 s on 16 vCPUs (AMD EPYC).", "HSE06 relaxation, with a search for lower states, in our DFT code, 2 runs (54 atoms): 19 to 24 s each on one H200.", "DD-RSH-CAM single point, with a search for lower states, in our DFT code (54 atoms): 18 s on one H100.", "DD-RSH-CAM relaxation, with a search for lower states, in our DFT code (54 atoms): 13 s on one H200.", "DD-RSH-CAM band edges of the host in our DFT code (2 atoms): 12 s on 16 vCPUs (AMD EPYC).", "DD-RSH-CAM relaxation, with a search for lower states, in our DFT code, 3 runs (54 atoms): 26 to 49 s each on one H100.", "HSE06 relaxation, with a search for lower states, in our DFT code (54 atoms): 269 s on 8 vCPUs (AMD EPYC).", "HSE06 single point, with a search for lower states, in our DFT code (54 atoms): 12 s on one H200.", "DD-RSH-CAM relaxation, with a search for lower states, in our DFT code (54 atoms): 435 s on 8 vCPUs (AMD EPYC).", "DD-RSH-CAM single point, with a search for lower states, in our DFT code (54 atoms): 376 s on 8 vCPUs (AMD EPYC).", "HSE06 single point of a reference in our DFT code, 2 runs (2 to 4 atoms): 10 to 20 s each on 8 vCPUs (AMD EPYC).", "r²SCAN single point, with a search for lower states, in our DFT code, 4 runs (54 atoms): 32 to 100 s each on 8 vCPUs (AMD EPYC, Intel Xeon).", "r²SCAN single point of a reference in our DFT code, 2 runs (2 to 4 atoms): 3 to 9 s each on 8 vCPUs (AMD EPYC).", "G₀W₀ of the host in our DFT code (2 atoms): 6 s on 16 vCPUs (AMD EPYC).", "G₀W₀ of a doped supercell in our DFT code, 2 runs (54 atoms): 51 to 52 s each on 16 vCPUs (AMD EPYC)."]}